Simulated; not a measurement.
{"formula": "InI", "space_group": "Cmcm", "property": "an insulator's band gap by Slater's half-occupation idea, a semilocal stand-in for GW", "method": {"name": "the DFT-1/2 method, starting from the crystal as relaxed in r²SCAN+rVV10", "program": "VASP 6.6.1; Quantum ESPRESSO 7.5 for the free atoms' tabulated potentials", "run_in": "PBEsol-1/2", "in_general": "Ferreira, Marques and Teles's method (2008) adds to PBEsol the change in an atom's potential on losing half an electron, cut off to give the widest gap. It is self-consistent, without spin–orbit coupling. Quantum ESPRESSO's atomic code gives that change in the potential, and VASP the levels. Our own scripts trim the change, add it to the PAW data, choose the shells and radii, and find the band edges.", "caveats": ["Its base functional and its rule for d shells were kept here partly because the alternatives overshot measured gaps further, and this crystal may have been among those compared."]}, "structure": {"cell": {"a": 4.831, "b": 12.653, "c": 4.711}, "sites": [["In", "4c", 0, 0.0995, 0.25], ["I", "4c", 0, 0.353, 0.25]], "relaxed_in": "r²SCAN+rVV10", "starting_structure": "a measured one from the Crystallography Open Database"}, "values": {"band_gap_in_PBEsol-1/2_in_eV": 2.18, "excess_of_the_least_direct_gap_over_the_band_gap_in_PBEsol-1/2_in_eV": 0.11}, "notes_on_the_results": {"notes": ["Band gap in PBEsol-1/2, by VASP, on the structure that r²SCAN+rVV10 gave: 2.18 eV, indirect, from a point near k = (0.57, 0, 0) to a point near k = (0, 1, 0.35). The least direct gap is 2.29 eV, at a point near k = (0, 1, 0.35). Here k is in the reciprocal axes of the conventional cell.", "In plain PBEsol, the valence top's projection on the atoms' orbitals is 64% In s and 35% I p. Half an electron was taken from each of In 5s and I 5p.", "The radii were scanned on a coarser k-mesh, where plain PBEsol gives a gap of 0.96 eV. With In 5s's potential cut off at 1.32, 1.54 and 1.80 Å, the gap is 2.09, 2.21 and 2.09 eV, against 1.54 without it, so 1.54 Å was taken. With I 5p's potential cut off at 1.76, 2.06 and 2.41 Å, the gap is 2.09, 2.21 and 2.09 eV, against 1.40 without it, so 2.06 Å was taken.", "With the correction, the projection is 64% In s and 35% I p at the valence top, and 75% In p and 14% I s at the conduction bottom.", "Band gap in r²SCAN+rVV10 itself, by our DFT code in the ground state: 1.23 eV, indirect, from a point near k = (0.42, 1, 0) to a point near k = (0, 1, 0.32)."]}, "run_times": {"this_calculation": ["VASP, PBEsol-1/2 ground state and band-edge search, with the coarser runs that choose the correction (4 atoms, 75 k-points): 2.5 min on 16 vCPUs (Intel Xeon)."]}}